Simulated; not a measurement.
{"formula": "Ti4AuZnN2", "space_group": "P-6m2", "property": "optical response and colour of a metal", "method": {"name": "r²SCAN", "program": "dft", "known_error": "In our tests on 21 metals, its reflectance near 633 nm missed the measured one by 4 percentage points in the median, but by 19 to 28 in copper, TiN and AuAl₂, and in an earlier test by 38 in VN."}, "notes": ["The spectrum is that of independent particles, without local fields or spin–orbit coupling. The free electrons' damping isn't calculated, but taken as 0.1 eV. The transitions between bands are smeared by 0.1 eV, and their lifetimes, which would smooth peaks and dips, are left out.", "A reflectance is a flat surface's at normal incidence, and the colour is that of its mirror reflection in daylight. They and ε are means over polarisations. The film is free-standing and has that mean ε, and the sunlight is AM1.5G. The sphere is far smaller than the wavelength, and a value for a range is a mean over photon energy.", "The lowest plasmon is taken as the first energy at which ε₁ rises through zero with an ε₂ under 2, or under 5 if that zero is sharp. The strongest peak of energy loss can lie far higher. Over 8 eV ε₁ often grazes zero, so the plasmon can be many eV wide, and another zero could have counted. Its energy hasn't been tested against measurement."], "structure": {"cell": {"a": 3.013, "c": 13.409}, "sites": [["Ti", "2g", 0, 0, 0.336], ["Ti", "2h", "1/3", "2/3", 0.168], ["Au", "1a", 0, 0, 0], ["Zn", "1d", "1/3", "2/3", 0.5], ["N", "2i", "2/3", "1/3", 0.2522]], "relaxed_in": "r²SCAN", "starting_structure": "a calculated one from the Open Quantum Materials Database"}, "values": {"unscreened_plasma_energy_of_free_electrons_eV": 2.65, "least_unscreened_plasma_energy_over_polarisations_eV": 1.74, "polarisation_of_plasmon_and_onset": "across c", "lowest_plasmon_eV": 14.78, "interband_onset_eV": null, "reflectance_percent": {"450 nm": 54, "550 nm": 51, "633 nm": 53, "650 nm": 54}, "permittivity_at_633_nm": {"ε1": -0.35, "ε2": 18}, "interband_ε2": {"0.5 eV": 60, "0.75 eV": 57, "1 eV": 49, "1.25 eV": 37, "1.5 eV": 25, "2 eV": 18, "3 eV": 14, "5 eV": 9.0}, "plasmonic_quality_−ε1/ε2_at_633_nm": 0.02, "colour_CIELAB": {"L*": 77, "a*": 2, "b*": -2, "C*": 3}, "sunlight_absorbed_by_an_opaque_piece_percent": 42, "daylight_through_a_10_nm_film_percent": 25, "width_of_hyperbolic_range_eV": 0.0, "absorption_of_a_small_sphere_in_water_um2_per_um3": {"400 to 700 nm": 16, "700 to 1350 nm": 4.8}, "mean_interband_ε2_from_800_to_2500_nm": 44}, "ground_state": {"method": "r²SCAN", "program": "dft", "energy_above_hull_meV_per_atom": 42, "magnetic_order": "none"}, "notes_on_the_results": {"notes": ["The free electrons' plasma energy is 2.65 eV (3.0 across c and 1.7 along c). The plasmon is given for light polarised across c, where the crystal conducts best. That polarisation's ε₁ first rises through zero at 0.37 eV, but with an ε₂ of 77 that is too damped to count as a plasmon. The lowest zero that is sharp, or has little loss, is the plasmon at 14.78 eV.", "Up to 8 eV, the mean ε₂ of the transitions between bands has a local peak of 13 at 5.4 eV. For light polarised across c, the ε₂ of the transitions between bands is already over 1 at 0.3 eV, the lowest energy that is looked at, so no onset is given. A clear window, in which it stays under 1 just above the plasmon, is looked for only where the plasmon lies under 5 eV.", "At 633 nm, by axis, ε is 1.3 + 19i across c and −3.6 + 18i along c. Depending on the polarisation, it reflects 51% across c and 56% along c, a contrast of 5 points.", "Between 0.5 and 5 eV, a small sphere of it in water absorbs with its most prominent peak at 3.80 eV, where its cross-section for each volume is 46 μm² per μm³ and ε is −1.4 + 7.5i for the polarisation that absorbs most. The sphere's plasmon needs ε₁ near −3.5 and a small ε₂.", "From 3.14 eV to 3.99 eV, ε₁ is negative for one polarisation and positive for another, and that is the widest of several such stretches. But to count as hyperbolic it has to be larger in size than ε₂ in both, and no such range is 0.05 eV wide. Within that stretch it comes nearest at 3.78 eV, where ε is −1.5 + 7.5i across c and 1.4 + 7.1i along c."]}, "run_times": {"this_property": ["r²SCAN single point with independent-particle optics (8 atoms, 784 k-points, 100 bands, k·p interpolation between the k-points): 98 s on 4 vCPUs (AMD EPYC)."]}}